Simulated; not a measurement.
{"formula": "In3AlSb4", "space_group": "P-43m", "property": "point defect", "of": {"defect": "O on Sb's site"}, "method": {"name": "r²SCAN+rVV10 supercell at one k-point, searched from several starting structures in PBEsol, corrected for its size, and set against HSE06's band edges", "program": "VASP 6.6.1, with our DFT code for the band edges and the permittivity, and pydefect 0.10.1 for the correction", "known_error": "Twenty donors' levels were 0.15 eV from measured ones on average, but the seven deeper than 0.1 eV were 0.4 off and the worst 1.4; formation energies were 0.5 eV off for Schottky and Frenkel pairs, nearly all in halides, and a like calculation of neutral oxygen vacancies was 0.8 eV off."}, "notes": ["Charges from +1 to −3 were calculated, in a supercell of 48 atoms whose images lie 11.1 Å apart. There, at one mean-value k-point, away from Γ, VASP relaxed 18 defect structures with PBEsol, and then, with r²SCAN+rVV10, the best at each charge that the defect held. A relaxation stops, often at its first step in the second functional, once it is predicted to gain under 4 meV more in the first or 8 meV in the second, and that gain is counted. One that runs out of steps may have up to 50 meV left. The size correction (after Kumagai and Oba) uses a static permittivity of 15.2.", "O₂ is taken as no richer than at 1000 K and 1 bar, and all else is at 0 K.", "Only the nearest neighbours are listed, so longer bonds may be left out.", "The remaining notes are on the crystal's structure and ground state.", "Without spin–orbit coupling, a narrow gap in r²SCAN+rVV10 of a compound of Sb, Te, Hg or Tl can be too wide as well as too narrow.", "With spin–orbit coupling a gap in r²SCAN+rVV10 is usually too narrow, so it needn't be nearer the real one than the gap without."], "structure": {"cell": {"a": 6.427}, "sites": [["In", "3c", 0, 0.5, 0.5], ["Al", "1a", 0, 0, 0], ["Sb", "4e", 0.2415, 0.2415, 0.2415]], "relaxed_in": "r²SCAN+rVV10", "starting_structure": "an ordered model of a disordered alloy, made by putting other elements into a structure from the Materials Project or the Crystallography Open Database and relaxing it with the learned potential PET-OMat"}, "values": {"host_band_gap_eV": 0.84, "stable_charges": [1, -1], "transition_levels": [{"charges": "+1/-1", "above_valence_band_eV": 0.25, "below_conduction_band_eV": 0.58}], "formation_energy_with_fermi_level_at_valence_band_top_eV": {"+1": 3.88, "0": 4.31, "-1": 4.38, "-2": 5.58, "-3": 6.85}, "formation_energy_with_fermi_level_in_mid_gap_eV": 3.96, "growth_for_these_energies": {"favours_the_defect": "most", "chemical_potentials_from_elements_at_0_K_eV": {"O": -5.56, "Sb": -0.4}, "in_equilibrium_with": ["the phases into which the crystal would decompose, in its place", "elemental In", "solid InSb from the Materials Project", "solid Al₂O₃ from the Materials Project"]}, "capture_of_a_carrier": {"charge_before": 0, "captures": "hole", "zero_phonon_line_eV": 0.43, "relaxation_energy_eV": 0.15, "mean_phonon_energy_meV": 16, "huang_rhys_factor": 9.6, "classical_barrier_to_nonradiative_capture_eV": 0.13, "emission_peak_if_radiative_eV": 0.28, "emission_width_at_300_K_eV": 0.21}}, "ground_state": {"method": "r²SCAN+rVV10", "program": "our DFT code", "energy_above_hull_meV_per_atom": 6, "magnetic_order": "none"}, "notes_on_the_results": {"notes": ["Aligned by the mean electrostatic potential, HSE06's valence-band top lies 0.14 eV below r²SCAN+rVV10's, and its conduction-band bottom 0.10 eV above r²SCAN+rVV10's, whose gap is 0.59 eV with the supercell's settings. These values leave out spin–orbit coupling, which narrows the ground state's gap by 0.21 eV. Unless it is said below, a deep level stays put while those edges move, so its depth changes by that edge's shift.", "The level (+1/−1) takes more than one electron at once (negative U), and there the charge 0 lies 0.18 eV higher.", "At a charge of +1, it has 1 Al at 1.85 Å and 3 In at 2.51 Å, where Sb had 1 Al at 2.69 Å and 3 In at 2.82 Å. At a charge of −1, it has 1 Al at 1.77 Å and 2 In at 2.20 to 2.45 Å, where Sb had 1 Al at 2.69 Å and 3 In at 2.82 Å, and lies 0.9 Å off the site, and one In atom has moved 1.0 Å towards the defect's site.", "At a charge of −3 it or the atoms near it can rearrange, but the best such structure that was found misses being stable by 0.79 eV where it comes nearest: it has 1 Al at 1.72 Å and 2 In at 2.32 to 2.42 Å, where Sb had 1 Al at 2.69 Å and 3 In at 2.82 Å, and lies 1.0 Å off the site, and one In atom has moved 1.1 Å towards the defect's site.", "These energies put the crystal 6 meV per atom above its competing phases of other formulas, which is within the functional's error, so it is taken as level with them, which narrows the chemical potentials' range or fixes them.", "At a charge of 0 the defect can capture a hole from the valence-band top, which frees 0.43 eV. The atoms then move, by 3.3 amu^½ Å in mass-weighted distance, and give 0.15 eV to phonons, so the emission peaks at 0.28 eV. By the forces that set off that motion, the phonons' mean energy is 16 meV, and so the Huang–Rhys factor is 9.6. That makes the band 0.11 eV wide at half its height in the cold, and 0.21 eV at 300 K. The two states' parabolas cross 0.13 eV up, which is the classical barrier to capture without light. Any error in HSE06's gap passes into these energies. This capture is at the level (+1/0), 0.43 eV above the valence-band top and 0.40 eV below the conduction-band bottom. That isn't among the levels above, since the state at a charge of 0 misses being stable by 0.18 eV where it comes nearest. In that state, with one unpaired electron and 44% of the atoms' spin on three In and one O, it has 1 Al at 1.84 Å and 3 In at 2.42 to 2.46 Å, where Sb had 1 Al at 2.69 Å and 3 In at 2.82 Å, and lies 0.3 Å off the site. Stiff modes rule the phonons' mean energy, so the Huang–Rhys factor is a lower bound. In our tests in GaN, this method's emission peaks were 0.15 to 0.9 eV too low.", "The remaining notes are on the crystal's structure and ground state.", "Another structure of this formula, one built by analogy with a form of In₃GaSb₄, in space group I-42m, lies 5 meV per atom below the crystal."]}, "run_times": {"this_property": ["Our DFT code, r²SCAN single point, 2 runs (8 atoms): 11 s (32 k-points) and 18 s (128 k-points) on 4 vCPUs (Intel Xeon).", "Our DFT code, r²SCAN single point with band energies, 3 runs (8 atoms, 5×5×5 k-mesh): from 14 s (bands at 4 k-points) to 20 s (bands at 36 k-points) on 4 vCPUs (Intel Xeon), summing to 49 s.", "Our DFT code, HSE06 single point with band energies (8 atoms, 54 k-points, bands at 2 k-points): 29 s on 16 vCPUs (AMD EPYC).", "Our DFT code, r²SCAN DFPT Γ-point phonons, permittivity and Born charges with their ground state (8 atoms, 128 k-points, 128-point k-mesh for the density and further k-points of its own for the field's response): 39 s on 16 vCPUs (AMD EPYC).", "pydefect, finite-size charge corrections, 21 runs: 2 to 3 s each on 4 vCPUs (Intel Xeon), summing to 43 s.", "Its runs, timed or not, include those on the perfect crystal, and any on an element, but not those behind its hull of competing phases."]}}